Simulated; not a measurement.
{"formula": "Co3AsO8", "space_group": "C2/m", "property": "relaxed structure and formation energy", "method": {"name": "r²SCAN+U (U = 2.3 eV on Co)", "program": "dft", "known_error": "On oxides and halides with a U in our tests, it missed measured formation enthalpies by 0.03 eV per atom and volumes by 1% on average. Its competing phases and elements may have used any of our builds. Put on one zero, their energies agreed within 0.13 meV per atom in nine of ten, but about one magnetic run in fifty ended in another state."}, "notes": ["A learned potential took the relaxation's first steps, and DFT finished it. No distortion of lower symmetry was looked for, except any that an order of spins or orbitals brings, so the crystal may be unstable against one.", "The hull is built from a list of measured and predicted phases of these elements, in the same method. Most of those were relaxed by a learned potential and then loosely by DFT, which in a few left the potential's cell as it was.", "The energies of the metals with a U, and of O₂, F₂ and Cl₂, each have a shift that is fitted to measured formation enthalpies.", "A label such as Co1 counts that element's sites, in the structure's order.", "The formation energy is relative to Co's fitted energy, black As (not its usual form) and O₂'s fitted energy.", "Our list of phases has no other structure of this formula, so none was compared.", "Its gap is called direct or indirect in the zone of the magnetic cell, which is twice as large as the crystal's primitive cell and folds its bands.", "In our tests on oxides, the gap in r²SCAN with a U missed measured ones by 0.5 eV on average, and was about as often too wide as too narrow.", "r²SCAN+U can choose the wrong magnetic order, or give one to a crystal that really has none.", "With a U, an order of the d orbitals can distort a crystal far more than it really does."], "caution": "Some of these results are doubtful; see the notes after them.", "structure": {"cell": {"a": 9.64, "b": 5.616, "c": 5.621, "beta": 125.65}, "sites": [["Co", "2a", 0, 0, 0], ["Co", "4e", 0.25, 0.25, 0], ["As", "2c", 0, 0, 0.5], ["O", "4i", 0.2351, 0, 0.7544], ["O", "4i", 0.2412, 0, 0.2043], ["O", "8j", 0.012, 0.2224, 0.7547]], "relaxed_in": "r²SCAN+U (U = 2.3 eV on Co)", "before_relaxation": {"source": "a calculated one, made by putting other elements into a structure from the Materials Project or the Crystallography Open Database and relaxing it with the learned potential PET-OMat", "space_group": "R-3m", "cell": {"a": 5.634, "c": 13.945}, "sites": [["Co", "9d", 0.5, 0, 0.5], ["As", "3a", 0, 0, 0], ["O", "6c", 0, 0, 0.2338], ["O", "18h", 0.149, 0.851, 0.0864]]}}, "values": {"formation_energy_eV_per_atom": -1.037, "energy_above_hull_meV_per_atom": 139, "band_gap_eV": 1.53, "gap_is_direct": true, "least_direct_gap_eV": 1.53, "density_g_per_cm3": 5.1, "volume_Å3_per_atom": 10.3, "magnetic_order": "antiferromagnetic", "kind_of_order_is_decided_in_this_method": true, "net_moment_μB_per_formula_unit": 0.0, "dimensions_of_bonding": 3, "is_polar": false, "nearest_neighbours_Å": {"As–O": 1.84, "Co–O": 1.85}, "neighbours": {"Co1": "6 O (2 at 1.90 and 4 at 1.91 Å) [CoO₆ octahedron, angles 81 to 99°]", "Co2": "6 O (2 at 1.85, 2 at 1.87 and 2 at 1.91 Å) [CoO₆ octahedron, angles 82 to 98°]", "As": "6 O (2 at 1.84 and 4 at 1.85 Å) [AsO₆ octahedron, angles 85 to 95°]", "O1": "1 As at 1.84 Å and 2 Co at 1.91 Å", "O2": "3 Co (2 at 1.85 and 1 at 1.90 Å)", "O3": "1 As at 1.85 Å and 2 Co at 1.87 and 1.91 Å"}, "shortest_distances_of_other_pairs_Å": {"Co–Co": 2.79}, "lowest_mixture_of_other_formulas": [{"formula": "Co3O4", "space_group": "Fd-3m", "share_of_atoms": 0.486, "formation_energy_eV_per_atom": -1.309, "structure_is_from": "the Materials Project"}, {"formula": "CoAs2O6", "space_group": "P-31m", "share_of_atoms": 0.375, "formation_energy_eV_per_atom": -1.44, "structure_is_from": "the Materials Project"}, {"formula": "O2", "share_of_atoms": 0.139}], "energy_above_that_mixture_meV_per_atom": 139}, "notes_on_the_results": {"notes": ["The crystal's relaxation began in space group R-3m with 12 atoms in the primitive cell, and didn't keep that symmetry.", "Through its 6 O, each Co shares edges with 4 Co and 2 As. Through its 6 O, As shares edges with 6 Co.", "Occupations of the d shells' natural orbitals, out of 1 for each spin, with U = 2.3 eV on Co: Co1, 0.99 × 3, 0.34 × 2 in both spins; Co2, majority 1.00, 0.99 × 2, 0.57, 0.54 and minority 0.99 × 2, 0.50, 0.35, 0.17.", "The electrons with a U may settle in several states, and this is the lowest that a search found in this cell. The orbitals with a U have less symmetry than the starting structure, and the atoms were free to follow."]}, "run_times": {"relaxation_and_ground_state": ["r²SCAN+U single point, 22 runs: from 4 s (12 atoms, 48 k-points, light settings) to 58 s (12 atoms, 384 k-points, spin-polarised) on 4 vCPUs, summing to 6.0 min.", "r²SCAN+U single point (12 atoms, 4×4×4 k-mesh, spin-polarised): 4 s on one H100 GPU.", "r²SCAN+U single point, 7 runs (spin-polarised): from 9 s (24 atoms, 64 k-points, light settings) to 27 s (24 atoms, 192 k-points) on 16 vCPUs, summing to 2.4 min.", "r²SCAN+U search for the lowest filling of the orbitals, 4 runs (spin-polarised, light settings): from 25 s (24 atoms, 12 k-points) to 2.4 min (12 atoms, 3×3×3 k-mesh) on 4 vCPUs (Intel Xeon 6975P-C), summing to 6.3 min.", "r²SCAN+U relaxation, 2 runs (12 atoms, spin-polarised): 4 s (196 k-points, 5 steps) and 7 s (300 k-points, 12 steps) on one H100 GPU.", "r²SCAN+U relaxation, 3 runs (spin-polarised): from 38 s (24 atoms, 32 k-points, 7 steps) to 97 s (24 atoms, 36 k-points, 7 steps) on 4 vCPUs, summing to 3.5 min.", "r²SCAN+U single point with band energies (24 atoms, 192 k-points, bands at 91 k-points, spin-polarised): 54 s on 16 vCPUs (Intel Xeon).", "r²SCAN+U single point with band energies (24 atoms, 192 k-points, bands at 6 k-points, spin-polarised): 4 s on one H100 GPU.", "Together these used 1.9 vCPU-hours and 19 s of an H100."]}}